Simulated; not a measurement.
{"material": "ZrS₂ on PtSe₂", "family": "stacked monolayers of transition-metal dichalcogenides", "design": {"first": "PtSe2", "second": "ZrS2"}, "what": "The band offsets of one monolayer on another. The barrier for an electron is the second sheet's conduction edge less the first's, and for a hole the first's valence edge less the second's. Where a sheet's two faces are of different elements, the one named last faces the other sheet. A polar sheet's free structure may be given either way up. No sheet's stability was tested. Structures are Cartesian, in Å.", "method": "Each free sheet is relaxed in r²SCAN+rVV10 within its structure type, after a rough relaxation in PBEsol. Its band edges against the vacuum are HSE06's, with r²SCAN's shift by spin–orbit coupling. A slightly strained common cell, relaxed in r²SCAN+rVV10, adds the dipole that joining makes. It stands for a twisted or incommensurate stack, on which the spacing and binding depend. The sheets' mixing of states and screening of each other are left out, as are excitons, and an alloy is one ordered cell. All is in VASP, without spin polarisation.", "check_against_measurements": {"summary": "Five measured barriers for electrons, all between dichalcogenides of Mo, W or Pt, were missed by 0.07 eV on average, and the difference between two that share a sheet by 0.13 eV, against 0.29 for predicting no change. Three are differences of excitons' energies that neglect their binding, so are probably too small (Baranowski 2017, Catanzaro 2023, Zhao 2024), one is converted from a valence offset (Li 2021, with Goryca 2019's gaps), and the only one from tunnelling spectra was missed by 0.26 eV (Zhang 2025). No polar sheet, no sheet of Zr, Hf or Pd, and no gap or binding energy was checked.", "properties": {"barrier for electrons": {"bar": "missed, with only five measured junctions and four independent changes, where it asks for six of each (their error in a change was 0.13 eV, against 0.29 for predicting none)", "least_change_taken_as_resolved": "0.3 eV"}}, "failed": {"barrier for holes": "an error in a change of 1.12 eV, against a bar of 0.35 and 1.07 for predicting no change, mostly through three doubtful measurements among nine"}}, "first": {"name": "PtSe2", "formula": "PtSe2", "structure_type": "octahedra, like CdI₂", "edges_against_the_facing_vacuum_eV": {"r2SCAN": {"valence": -5.928, "conduction": -4.34}, "HSE06": {"valence": -6.099, "conduction": -4.167}, "HSE06_with_spin_orbit_shift": {"valence": -5.895, "conduction": -4.154}}, "edges_in_this_cell's_zone": ["Γ", "0.49 Å⁻¹ from Γ"], "gap_eV": 1.741, "least_direct_gap_eV": 2.075, "vacuum_rise_from_far_to_facing_side_eV": 0.0, "before_relaxing": {"symbols": ["Se", "Pt", "Se"], "cell": [[3.6608, 0.0, 0.0], [-1.8304, 3.170346, 0.0], [0.0, 0.0, 16.888908]], "positions": [[-0.0, 2.113564, 7.0], [0.0, 0.0, 8.444454], [1.8304, 1.056782, 9.888908]]}, "relaxed": {"symbols": ["Se", "Pt", "Se"], "cell": [[3.688999, 0.0, 0.0], [-1.844499, 3.194767, 0.0], [0.0, 0.0, 16.65252]], "positions": [[-0.0, 2.129845, 7.0], [-0.0, 0.0, 8.32626], [1.844499, 1.064922, 9.65252]]}}, "second": {"name": "ZrS2", "formula": "ZrS2", "structure_type": "octahedra, like CdI₂", "edges_against_the_facing_vacuum_eV": {"r2SCAN": {"valence": -6.782, "conduction": -5.244}, "HSE06": {"valence": -7.099, "conduction": -5.074}, "HSE06_with_spin_orbit_shift": {"valence": -7.056, "conduction": -5.076}}, "edges_in_this_cell's_zone": ["Γ", "M"], "gap_eV": 1.981, "least_direct_gap_eV": 2.562, "vacuum_rise_from_far_to_facing_side_eV": -0.0, "before_relaxing": {"symbols": ["S", "Zr", "S"], "cell": [[3.6751, 0.0, 0.0], [-1.83755, 3.18273, 0.0], [0.0, 0.0, 16.900193]], "positions": [[-0.0, 2.12182, 7.0], [0.0, 0.0, 8.450097], [1.83755, 1.06091, 9.900193]]}, "relaxed": {"symbols": ["S", "Zr", "S"], "cell": [[3.678316, 0.0, 0.0], [-1.839158, 3.185515, 0.0], [0.0, 0.0, 16.88292]], "positions": [[-0.0, 2.123677, 7.0], [-0.0, 0.0, 8.44146], [1.839158, 1.061838, 9.88292]]}}, "alignment": "type II, with electrons in ZrS₂ and holes in PtSe₂, 0.92 eV apart", "barriers_from_first_into_second_eV": {"electron": -0.821, "hole": 1.06}, "stack": {"principal_strains": [[-0.0014, -0.0014], [0.0015, 0.0015]], "spacing_A": 3.36, "rigid_binding_meV_per_A2": 14.37, "rise_of_second_sheet_by_the_dipole_eV": 0.101, "before_relaxing": {"symbols": ["Se", "Pt", "Se", "Se", "Pt", "Se", "Se", "Pt", "Se", "Se", "Pt", "Se", "Se", "Pt", "Se", "Se", "Pt", "Se", "Se", "Pt", "Se", "S", "Zr", "S", "S", "Zr", "S", "S", "Zr", "S", "S", "Zr", "S", "S", "Zr", "S", "S", "Zr", "S", "S", "Zr", "S"], "cell": [[9.746052, 0.0, 0.0], [-4.873027, 8.440328, 0.0], [0.0, 0.0, 22.87444]], "positions": [[4.176879, 0.80384, 7.0], [6.265319, 1.205761, 8.32626], [4.873026, 2.813442, 9.65252], [3.480732, 4.421124, 7.0], [5.569172, 4.823045, 8.32626], [4.17688, 6.430726, 9.65252], [0.696146, 2.009602, 7.0], [2.784586, 2.411522, 8.32626], [1.392293, 4.019203, 9.65252], [2.784586, 8.038408, 7.0], [0.0, 0.0, 8.32626], [8.353759, 1.607681, 9.65252], [-1e-06, 5.626885, 7.0], [2.088439, 6.028806, 8.32626], [0.696147, 7.636487, 9.65252], [6.961465, 3.215363, 7.0], [-0.696147, 3.617284, 8.32626], [-2.08844, 5.224965, 9.65252], [-3.480734, 6.832646, 7.0], [-1.392294, 7.234567, 8.32626], [2.08844, 0.40192, 9.65252], [2.39844, 5.394965, 15.87444], [1.702293, 7.404567, 14.43298], [0.31, 5.796886, 12.99152], [5.183026, 2.983442, 15.87444], [4.486879, 4.993045, 14.43298], [3.094586, 3.385363, 12.99152], [7.967613, 0.57192, 15.87444], [7.271466, 2.581522, 14.43298], [5.879173, 0.973841, 12.99152], [-1.082293, 4.189204, 15.87444], [-1.77844, 6.198806, 14.43298], [6.575319, 4.591125, 12.99152], [1.702293, 1.777681, 15.87444], [1.006146, 3.787284, 14.43298], [-0.386147, 2.179602, 12.99152], [-0.386147, 7.806487, 15.87444], [3.790733, 1.375761, 14.43298], [-2.474587, 8.208408, 12.99152], [5.879172, 6.600726, 15.87444], [0.31, 0.17, 14.43298], [3.790732, 7.002647, 12.99152]]}, "relaxed": {"symbols": ["Se", "Pt", "Se", "Se", "Pt", "Se", "Se", "Pt", "Se", "Se", "Pt", "Se", "Se", "Pt", "Se", "Se", "Pt", "Se", "Se", "Pt", "Se", "S", "Zr", "S", "S", "Zr", "S", "S", "Zr", "S", "S", "Zr", "S", "S", "Zr", "S", "S", "Zr", "S", "S", "Zr", "S"], "cell": [[9.746052, 0.0, 0.0], [-4.873027, 8.440328, 0.0], [0.0, 0.0, 22.899407]], "positions": [[4.175856, 0.804163, 7.0], [6.264522, 1.205422, 8.330387], [4.874544, 2.812992, 9.66384], [3.481243, 4.422224, 7.000748], [5.570022, 4.822062, 8.330229], [4.179345, 6.42681, 9.653206], [0.69662, 2.00959, 7.001129], [2.78468, 2.413056, 8.330694], [1.391758, 4.018436, 9.662609], [2.78379, 8.038237, 7.000653], [-0.000627, 0.00022, 8.329267], [8.348696, 1.605571, 9.658484], [-0.000397, 5.626683, 7.002208], [2.087104, 6.028341, 8.331375], [0.696045, 7.638106, 9.662205], [6.962201, 3.214405, 7.00009], [-0.695591, 3.617453, 8.33142], [-2.086182, 5.226359, 9.659177], [-3.480824, 6.832339, 7.000871], [-1.391675, 7.234176, 8.330655], [2.087263, 0.40612, 9.653427], [2.398555, 5.394721, 15.898966], [1.703168, 7.40547, 14.459663], [0.308293, 5.796853, 13.013865], [5.182622, 2.982792, 15.898991], [4.488039, 4.993252, 14.459659], [3.095605, 3.385168, 13.014902], [7.966993, 0.572935, 15.898346], [7.270811, 2.581392, 14.459801], [5.880278, 0.974821, 13.014994], [-1.082442, 4.189458, 15.899001], [-1.778483, 6.199085, 14.460404], [6.572399, 4.588798, 13.01834], [1.702134, 1.778875, 15.898524], [1.006722, 3.786583, 14.460678], [-0.382741, 2.180663, 13.019551], [-0.38482, 7.805942, 15.898244], [3.790686, 1.375803, 14.459941], [-2.472532, 8.205633, 13.026981], [5.878891, 6.599839, 15.899407], [0.309218, 0.169544, 14.458272], [3.78872, 7.006167, 13.02731]]}}, "run_times": ["r²SCAN+rVV10 relaxation of a free sheet in VASP, on 9×9 k-points, 2 runs (3 atoms): 258 to 298 s each on 16 vCPUs (Intel Xeon).", "r²SCAN and HSE06 bands of a free sheet in VASP, on 12×12 k-points, 2 runs (3 atoms): 101 to 104 s each on 16 vCPUs (AMD EPYC, Intel Xeon).", "r²SCAN bands of a free sheet with spin–orbit coupling in VASP, on 24×24 k-points, 2 runs (3 atoms): 111 to 201 s each on 16 vCPUs (AMD EPYC).", "r²SCAN+rVV10 search for the stack's spacing in VASP, on 3×3 k-points (42 atoms): 1,245 s on 16 vCPUs (Intel Xeon).", "r²SCAN+rVV10 relaxation of the stack in VASP, on 3×3 k-points (42 atoms): 1,300 s on 16 vCPUs (AMD EPYC).", "r²SCAN+rVV10 energy and dipole of the stack in VASP, on 3×3 k-points (42 atoms): 492 s on 16 vCPUs (AMD EPYC).", "r²SCAN+rVV10 energy and dipole of the stack's lower sheet in VASP, on 3×3 k-points (21 atoms): 286 s on 16 vCPUs (AMD EPYC).", "r²SCAN+rVV10 energy and dipole of the stack's upper sheet in VASP, on 3×3 k-points (21 atoms): 472 s on 16 vCPUs (AMD EPYC)."]}